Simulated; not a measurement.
{"formula": "Cu2Mg7O9", "space_group": "P-1", "property": "refractive index and optical absorption", "method": {"name": "r²SCAN by independent particles, moved to HSE06's gap, without excitons, local fields, phonons or spin–orbit coupling", "program": "dft", "known_error": "We have no test on magnets, and in our tests on 54 other crystals with direct gaps over 1.2 eV, it missed the refractive index measured below the gap by 3% on average."}, "notes": ["The onsets share the error of HSE06's gap. In our tests on nine magnetic oxides of copper, HSE06's gap was always wider than the measured one, by 1.4 eV on average.", "Coordinates of k are in the reciprocal axes of the conventional cell.", "The remaining notes are on the crystal's structure and ground state.", "r²SCAN can choose the wrong magnetic order, or give one to a crystal that really has none."], "caution": "Some of these results are doubtful; see the notes after them.", "values": {"refractive_index_at_long_wavelengths": 1.82, "electronic_permittivity": 3.33, "refractive_index_at_589_nm": 1.87, "refractive_index_at_589_nm_by_polarisation": {"at 38° from a": 1.74, "at 52° from a": 1.86, "at 37° from c": 2.0}, "birefringence_at_long_wavelengths": 0.208, "birefringence_at_589_nm": 0.26, "abbe_number": 23, "onset_of_direct_absorption_at_1_per_μm_eV": 3.66, "onset_above_band_gap_eV": 0.06, "onset_of_direct_absorption_at_10_per_μm_eV": 3.79, "direct_absorption_at_589_nm_per_μm": 0, "efficiency_of_an_ideal_solar_cell_0.5_μm_thick_by_direct_absorption_percent": 0.6}, "structure": {"cell": {"a": 3.015, "b": 7.309, "c": 7.769, "alpha": 90.78, "beta": 98.83, "gamma": 93.35}, "sites": [["Cu", "2i", 0.1089, 0.6661, 0.2222], ["Mg", "1a", 0, 0, 0], ["Mg", "2i", 0.2341, 0.3334, 0.4474], ["Mg", "2i", 0.337, 0.0022, 0.6701], ["Mg", "2i", 0.4321, 0.6674, 0.8875], ["O", "1c", 0, 0.5, 0], ["O", "2i", 0.122, 0.1654, 0.2243], ["O", "2i", 0.2166, 0.8338, 0.442], ["O", "2i", 0.2824, 0.5081, 0.6632], ["O", "2i", 0.4987, 0.838, 0.1052]], "relaxed_in": "r²SCAN", "starting_structure": "a calculated one from the Alexandria database"}, "ground_state": {"method": "r²SCAN", "program": "dft", "energy_above_hull_meV_per_atom": 47, "magnetic_order": "antiferromagnetic"}, "notes_on_the_results": {"notes": ["Every transition is moved up by 2.50 eV, which makes the least direct gap 3.65 eV, as in HSE06. The band gap in HSE06 is 3.60 eV, and without phonons nothing is absorbed between the two.", "The transition across r²SCAN's least direct gap, at a point near k = (0.44, 0.16, −0.05), is forbidden or nearly so: its Kane energy 2|p|²/m is under 0.01 eV. No transition at that point up to 3.0 eV higher has a mean Kane energy of 1 eV.", "The polarisations' onsets lie close together: their spread, from where one reaches 1 per μm to where all do, is 0.08 eV.", "Up to 11 eV, the mean ε₂, smoothed, has peaks of 0.82 at 3.8 eV, 5.0 at 4.5 eV and 1.5 at 6.4 eV.", "The shift exceeds the gap that it corrects, so the strength of the absorption near the edge is uncertain. Where that absorption is strong, the index is uncertain too, even at long wavelengths. In a magnet one shift for all transitions is crude, and those within an ion's own shell, which colour many such crystals, are missing.", "The remaining notes are on the crystal's structure and ground state.", "The crystal's relaxation began in space group C2/m with 18 atoms in the primitive cell, and didn't keep that symmetry.", "Against the structure on which the magnetic orders were first compared, the lowest one's relaxation strains the crystal by up to 4.7% and shifts atoms by up to 0.16 Å.", "Without a U, the gap in r²SCAN of a compound with moments on an open d shell can be several times too narrow."]}, "run_times": {"this_property": ["HSE06 single point with band energies (18 atoms, 48 k-points, bands at 4 k-points, spin-polarised): 79 s on 16 vCPUs (AMD EPYC).", "r²SCAN single point with independent-particle optics, 2 runs (18 atoms, 240 k-points, spin-polarised): 85 s (1 k-point for the optics, 22 empty bands) and 16 min (43 empty bands) on 16 vCPUs (AMD EPYC).", "Together these used 4.9 vCPU-hours."]}}